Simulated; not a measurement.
{"formula": "SrMg2Pt4Ge4", "space_group": "I-42m", "property": "electric field gradients and quadrupole couplings", "method": {"name": "r²SCAN", "program": "dft", "known_error": "These runs use's own PAW data, which differ from the ground state's."}, "notes": ["The gradients are for atoms at rest. Vzz is the tensor's principal value of largest size. A coupling is the size of eQVzz/h, for the isotope's tabulated quadrupole moment Q (Stone, IAEA, INDC(NDS)-0833, 2021).", "Spin–orbit coupling is left out, which can move the gradients at and beside Pt. In our tests it moved some heavy elements' by next to nothing, and Bi's in Bi₂Se₃ by over half.", "We haven't compared a gradient at Pt with measurement, so the known error doesn't cover it."], "caution": "Some of these results are doubtful; see the notes after them.", "structure": {"cell": {"a": 7.037, "c": 8.696}, "sites": [["Sr", "2a", 0, 0, 0], ["Mg", "4c", 0, 0.5, 0], ["Pt", "8i", 0.1727, 0.1727, 0.4002], ["Ge", "8i", 0.1788, 0.1788, 0.686]], "relaxed_in": "r²SCAN", "starting_structure": "a calculated one, made by putting other elements into a structure from the Materials Project or the Crystallography Open Database and relaxing it with the learned potential PET-OMat"}, "values": {"sites": {"Sr": {"Vzz_1e21_V_per_m2": 3.42, "asymmetry": 0.0, "isotope": "87Sr", "quadrupole_coupling_size_MHz": 25.2, "highest_NQR_line_MHz": 4.2}, "Mg": {"Vzz_1e21_V_per_m2": -3.06, "asymmetry": 0.94, "isotope": "25Mg", "quadrupole_coupling_size_MHz": 14.7, "highest_NQR_line_MHz": 3.94}, "Pt": {"Vzz_1e21_V_per_m2": -9.15, "asymmetry": 0.31, "Vzz_axis": "along c (towards a neighbouring Ge)"}, "Ge": {"Vzz_1e21_V_per_m2": -15.4, "asymmetry": 0.39, "isotope": "73Ge", "quadrupole_coupling_size_MHz": 73.1, "highest_NQR_line_MHz": 12.0}}}, "ground_state": {"method": "r²SCAN", "program": "dft", "energy_above_hull_meV_per_atom": 36, "magnetic_order": "none"}, "notes_on_the_results": {"notes": ["By Löwdin's projections in the DFT code, Pt's d orbitals hold 9.06 electrons, and dxy + dx²−y² − (dxz + dyz)/2 − dz² is +0.13, with z along the axis of Vzz. These counts move charge from anions to cations, so they compare only between sites with like neighbours, and to about 0.03 electron. A positive imbalance makes Vzz more positive, but uneven p orbitals, which aren't counted, often outweigh it.", "The gradient at Pt is what is left of large parts that cancel.", "At Sr, Mg and Ge, a coarser mesh of k-points may change the gradient by up to a quarter, or by 0.04 × 10²¹ V/m² where it is small.", "Where the asymmetry is near 1, Vzz's sign and axis say little."]}, "run_times": {"this_property": ["r²SCAN single point with electric field gradients (11 atoms, 10×10×10 k-mesh): 2.8 min on 4 vCPUs (Intel Xeon).", "r²SCAN single point with electric field gradients on a coarser k-mesh as a check (11 atoms, 432 k-points): 56 s on 4 vCPUs (Intel Xeon).", "r²SCAN single point (11 atoms, 432 k-points): 43 s on 4 vCPUs (AMD EPYC).", "Together these used 18 vCPU-minutes."]}}